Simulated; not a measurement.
{"formula": "Sr5Ca4", "space_group": "I4/mmm", "property": "magnetic ground state among collinear orders", "method": {"name": "r²SCAN", "program": "dft", "known_error": "On metals with no moment on V to Ni or in an f shell in our tests, it told rightly whether a magnet has a net moment or is an antiferromagnet in 4 of 7, gave moments to 7 of 18 that have no magnetic order, and made weak magnets' moments several times too large. Its competing phases and elements may have used any of our builds. Put on one zero, their energies agreed within 0.13 meV per atom in nine of ten, but about one magnetic run in fifty ended in another state."}, "notes": ["The moments are spins alone, and a site's is that within a sphere whose radius is about 0.4 of its atom's shortest bond.", "A label such as Sr1 counts that element's sites, in the structure's order."], "caution": "Some of these results are doubtful; see the notes after them.", "structure": {"cell": {"a": 12.41, "c": 5.884}, "sites": [["Sr", "2a", 0, 0, 0], ["Sr", "8h", 0.3309, 0.3309, 0], ["Ca", "8i", 0.3421, 0, 0]], "relaxed_in": "r²SCAN", "starting_structure": "a calculated one from the Alexandria database"}, "values": {"magnetic_order": "ferromagnetic", "kind_of_order_is_decided_in_this_method": false, "net_moment_μB_per_formula_unit": 1.43, "magnetisation_T": 0.037, "site_moments_μB": {"Sr1": 0.07, "Sr2": 0.06, "Ca": 0.06}, "spin_polarisation_at_fermi_level_percent": -23, "list_of_orders": [{"order": "parallel spins", "energy_meV_per_magnetic_atom": 0}, {"order": "no moments", "energy_meV_per_magnetic_atom": 3.6}]}, "ground_state": {"method": "r²SCAN", "program": "dft", "energy_above_hull_meV_per_atom": 27}, "notes_on_the_results": {"notes": ["By their coarse meshes of k-points, the list's energies can be several meV off.", "The polarisation is averaged over about 0.1 eV, and is negative since it favours the minority spin.", "The magnetic order is undecided, since the lowest states are too close to rank with confidence. One of them has no moments, and the values are for another. DFT often gives a metal weak moments that the real one lacks, so this one's may not be real.", "This is the lowest state found from seven collinear starts. The list's distances and energies, per Sr or Ca atom, are from rougher runs with fewer k-points, on the structure relaxed from parallel spins. With the full k-points, and relaxed only where that promised a gain, the best other state lies 2.8 meV per Sr or Ca atom higher."]}}